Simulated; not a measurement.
{"formula": "C13H12N2O3", "space_group": "P-1", "property": "band gap", "method": {"name": "HSE06, without phonons or spin–orbit coupling, but for the values that name the coupling", "program": "dft", "known_error": "In our tests on crystals of molecules or rare-gas atoms, HSE06's gap was 2 to 4.6 eV narrower than our G₀W₀'s and 3.8 narrower than one measured band gap, though 0.3 above one edge of absorption."}, "notes": ["Coordinates of k are in the reciprocal axes of the conventional cell."], "structure": {"cell": {"a": 7.004, "b": 7.315, "c": 11.582, "alpha": 93.44, "beta": 94.71, "gamma": 114.69}, "sites": [["C", "2i", 0.0032, 0.1991, 0.1065], ["C", "2i", 0.0464, 0.3355, 0.8923], ["C", "2i", 0.1561, 0.774, 0.0796], ["C", "2i", 0.1759, 0.8407, 0.9694], ["C", "2i", 0.1943, 0.7829, 0.4042], ["C", "2i", 0.2007, 0.3069, 0.0687], ["C", "2i", 0.2074, 0.5987, 0.4029], ["C", "2i", 0.2397, 0.9086, 0.5072], ["C", "2i", 0.2712, 0.5408, 0.5062], ["C", "2i", 0.3021, 0.851, 0.6108], ["C", "2i", 0.3197, 0.1422, 0.7196], ["C", "2i", 0.3183, 0.6667, 0.6081], ["C", "2i", 0.4177, 0.3032, 0.2449], ["H", "2i", -0.0068, 0.1499, 0.1924], ["H", "2i", 0.0728, 0.3966, 0.809], ["H", "2i", 0.1525, 0.8352, 0.3248], ["H", "2i", 0.1551, 0.1081, 0.689], ["H", "2i", 0.1675, 0.4986, 0.3231], ["H", "2i", 0.2318, 0.0528, 0.5044], ["H", "2i", 0.2928, 0.8046, 0.1418], ["H", "2i", 0.3301, 0.9221, 0.9407], ["H", "2i", 0.2832, 0.3981, 0.5075], ["H", "2i", 0.3548, 0.2042, 0.8106], ["H", "2i", 0.4255, 0.251, 0.6671], ["H", "2i", 0.4735, 0.5536, 0.9003], ["O", "2i", 0.2812, 0.1965, 0.2999], ["O", "2i", 0.3522, 0.9623, 0.7158], ["O", "2i", 0.372, 0.6054, 0.713], ["N", "2i", 0.2219, 0.3755, 0.9638], ["N", "2i", 0.3928, 0.3564, 0.1361]], "relaxed_in": "r²SCAN+rVV10", "starting_structure": "a measured one from the Crystallography Open Database"}, "values": {"band_gap_eV": 4.02, "gap_type": "indirect", "valence_top_at": "zone-boundary point k = (0, 0, 0.5)", "conduction_bottom_at": "zone-boundary point k = (0.5, 0, 0)", "least_direct_gap_eV": 4.12, "least_direct_gap_at": "zone-boundary point k = (0.5, 0, 0)", "band_gap_with_spin_orbit_eV": 4.02}, "ground_state": {"method": "r²SCAN+rVV10", "program": "dft", "energy_above_hull_meV_per_atom": 219, "band_gap_eV": 3.15, "magnetic_order": "none"}, "notes_on_the_results": {"notes": ["Spin–orbit coupling doesn't change the gap in r²SCAN on this structure, and so is taken not to change HSE06's.", "The remaining notes are on the crystal's structure and ground state.", "Its volume ends 7% smaller than in the measured structure from which it began. The calculation leaves out thermal and zero-point expansion."]}, "run_times": {"this_property": ["HSE06 single point with band energies (60 atoms, 12 k-points, bands at 6 k-points): 35 s on 16 vCPUs (Intel Xeon).", "r²SCAN single point, 2 runs (60 atoms): 9 s (18 k-points) and 20 s (80 k-points) on 16 vCPUs (Intel Xeon).", "r²SCAN single point with band energies, 2 runs (60 atoms, 18 k-points): 17 s (bands at 30 k-points) and 21 s (bands at 86 k-points) on 16 vCPUs (Intel Xeon).", "r²SCAN+SOC single point with band energies (60 atoms, 18 k-points, with a search for the band edges over many further k-points): 33 s on 16 vCPUs (Intel Xeon).", "Together these used 36 vCPU-minutes.", "Of these, the runs added for a study of the band edges with spin–orbit coupling (methods run: r²SCAN, r²SCAN+SOC) used 27 vCPU-minutes.", "A calculation may also rest on runs that weren't added for it."]}}